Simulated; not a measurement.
{"formula": "CmVO4", "space_group": "I4_1/amd", "property": "band gap", "method": {"name": "HSE06, without phonons or spin–orbit coupling, but for the values that name the coupling", "program": "dft", "known_error": "We have no test on such magnets, and in our tests on four magnetic dioxides of actinides HSE06 missed the measured gap by 0.3 eV on average."}, "notes": ["That is with the moments along c, and is only an estimate, since a magnet's band edges may be other states in the two methods.", "The remaining notes are on the crystal's structure and ground state.", "Nearly all the compounds of Cm from which the hull is built are copies of like elements' compounds, so a missing competing phase is likelier than usual.", "r²SCAN can choose the wrong magnetic order, or give one to a crystal that really has none."], "values": {"band_gap_eV": 4.21, "gap_type": "direct", "valence_top_at": "Γ", "conduction_bottom_at": "Γ", "least_direct_gap_eV": 4.21, "band_gap_with_spin_orbit_eV": 3.49}, "structure": {"origin_choice": 2, "cell": {"a": 7.302, "c": 6.415}, "sites": [["Cm", "4a", 0, 0.75, 0.125], ["V", "4b", 0, 0.25, 0.375], ["O", "16h", 0, 0.0689, 0.2059]], "relaxed_in": "r²SCAN", "starting_structure": "a guess, made by putting other elements into another crystal's structure, with its cell estimated from like compounds, by learned potentials and a fit to DFT's volumes"}, "ground_state": {"method": "r²SCAN", "program": "dft", "energy_above_hull_meV_per_atom": 0, "band_gap_eV": 2.69, "band_gap_with_spin_orbit_eV": 1.97, "magnetic_order": "antiferromagnetic"}, "notes_on_the_results": {"notes": ["The gap with spin–orbit coupling is HSE06's, less the 0.72 eV that the coupling takes from the gap in r²SCAN on this structure."]}, "run_times": {"this_property": ["HSE06 single point with band energies (12 atoms, 45 k-points, bands at 4 k-points, spin-polarised): 9.2 min on 16 vCPUs (AMD EPYC)."]}}